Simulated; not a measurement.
{"formula": "In4Ga", "space_group": "P4/nbm", "property": "relaxed structure and formation energy", "method": {"name": "r²SCAN", "program": "dft", "known_error": "On alloys and other crystals with few anions or none in our tests, it missed measured formation enthalpies by 0.05 eV per atom and volumes by 1.5% on average. Its competing phases and elements may have used any of our builds. Put on one zero, their energies agreed within 0.13 meV per atom in nine of ten, but about one magnetic run in fifty ended in another state."}, "notes": ["A learned potential took the relaxation's first steps, and DFT finished it. No distortion of lower symmetry was looked for, except any that an order of spins or orbitals brings, so the crystal may be unstable against one.", "The hull is built from a list of measured and predicted phases of these elements, in the same method. Most of those were relaxed by a learned potential and then loosely by DFT, which in a few left the potential's cell as it was.", "The states at the Fermi level are averaged over about 0.1 eV.", "The formation energy is relative to tetragonal In and α-Ga."], "structure": {"origin_choice": 2, "cell": {"a": 6.454, "c": 6.09}, "sites": [["In", "8m", 0.0755, 0.9245, 0.2743], ["Ga", "2a", 0.25, 0.25, 0]], "relaxed_in": "r²SCAN", "before_relaxation": {"source": "a calculated one from the Alexandria database", "space_group": "P4/nbm", "origin_choice": 2, "cell": {"a": 6.764, "c": 5.745}, "sites": [["In", "8m", 0.0857, 0.9143, 0.2653], ["Ga", "2a", 0.25, 0.25, 0]]}}, "values": {"formation_energy_eV_per_atom": 0.012, "energy_above_hull_meV_per_atom": 27, "cohesive_energy_eV_per_atom": 2.48, "band_gap_eV": 0.0, "states_at_fermi_level_per_eV_per_atom": 0.49, "unenhanced_sommerfeld_coefficient_mJ_per_K2_per_mol_of_atoms": 1.16, "density_g_per_cm3": 6.93, "volume_Å3_per_atom": 25.37, "magnetic_order": "none", "dimensions_of_bonding": 3, "is_polar": false, "nearest_neighbours_Å": {"In–Ga": 2.91}, "neighbours": {"In": "2 Ga at 2.91 Å and 9 In at 3.08 to 3.61 Å", "Ga": "8 In at 2.91 Å"}, "lowest_mixture_of_other_formulas": [{"formula": "In", "space_group": "Cmce", "share_of_atoms": 0.8, "formation_energy_eV_per_atom": -0.019, "lies_below_the_elements_reference": true, "structure_is_by_analogy": true}, {"formula": "Ga", "share_of_atoms": 0.2}], "energy_above_that_mixture_meV_per_atom": 27}, "notes_on_the_results": {"notes": ["No moments survive from a start with parallel spins."]}, "run_times": {"relaxation_and_ground_state": ["The learned potential PET-MAD, first guess at the structure, which DFT may not use (10 atoms): 12 s on 4 vCPUs (Intel Xeon).", "r²SCAN single point, 4 runs (10 atoms): from 5 s (128 k-points, light settings) to 16 s (360 k-points) on 4 vCPUs (AMD EPYC), summing to 39 s.", "r²SCAN relaxation (10 atoms, 144 k-points, 8 steps): 24 s on 4 vCPUs (AMD EPYC).", "r²SCAN single point with band energies (10 atoms, 180 k-points, bands at 106 k-points): 9 s on 16 vCPUs (AMD EPYC).", "Together these used 7.4 vCPU-minutes."]}}